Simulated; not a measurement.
{"formula": "Cr(SO4)F", "space_group": "C2/c", "property": "lattice thermal conductivity", "of": {"temperature_K": 600}, "method": {"name": "the phonons' Boltzmann equation with three-phonon, four-phonon and isotope scattering but none by spins, and wave-like tunnelling between branches, on forces from r²SCAN+U", "program": "The DFT code, phono3py 4.13 and FourPhonon 1.3, with our own scripts for the force constants", "known_error": "In our test of r²SCAN near 300 K on 7 crystals with such strongly damped phonons, it was typically a factor of 1.4 from the measured value, and mostly too low. None of those was a metal or a magnet, or held hydrogen."}, "notes": ["The crystal is taken as perfectly ordered, and any mixing of its elements on one kind of site, as in a solid solution, would usually lower the conductivity, and greatly if their masses differ widely.", "The conductivity is a mean over directions, for the perfect lattice as it is at 0 K, whether or not that survives to this temperature.", "The force constants were fitted to the forces in 100 randomly displaced supercells, with Born charges found by perturbation theory with PBEsol+U, on the crystal as relaxed in that, with a U of 2.8 eV on Cr.", "The forces are those of the antiferromagnetic state that was calculated, at 0 K. Heat that the spins carry is left out, and so is their scattering of phonons. That scattering would lower the lattice's part, above all where the spins are disordered. In our test at 300 K, MnF₂, MnO and MnTe, and NiO and Fe₂O₃ with a U, came out at 0.7 to 1.4 times their measured conductivities, but Cr₂O₃ at 3.4 times.", "The strongest bonds set the cubic forces' share, which says little of a loosely held atom.", "The carriers' medians are weighted by the heat that each mode carries, and that of the free path needn't be the product of the other two. These medians follow whichever modes still carry the heat, so more scattering can raise them.", "The carriers' speed along a direction is only its part that way, and the figures that name no direction are of the mean.", "Branches are counted from the lowest at each wavevector.", "The phonons' mesh has 686 wavevectors, and a listed mode's share of the heat is that of all its equivalent wavevectors together. The modes nearest Γ also stand for the longer waves that the mesh misses, so their shares, and those of the lowest frequencies, depend on the mesh. The four-phonon rates are sampled at random, so the lifetime and share of a mode that is scattered mostly that way can be far off.", "Tunnelling between branches is in the conductivity, and is left out of the shares of the heat and of the medians.", "An element's sites are numbered in the order in which the structure lists them.", "The heat capacity and the diffusivity too are the vibrations' alone.", "Wavevectors q are in the reciprocal axes of the conventional cell.", "The remaining notes are on the crystal's structure and ground state.", "In our tests on oxides, the gap in r²SCAN with a U missed measured ones by 0.5 eV on average, and was about as often too wide as too narrow.", "r²SCAN+U can choose the wrong magnetic order, or give one to a crystal that really has none."], "caution": "Some of these results are doubtful; see the notes after them.", "values": {"conductivity_W_per_m_K": 3.0, "conductivity_by_axis_W_per_m_K": {"a": 4.1, "b": 1.5, "c": 3.7}, "principal_conductivities_W_per_m_K": [1.5, 3.5, 4.1], "isotopically_pure_conductivity_W_per_m_K": 3.0, "conductivity_in_100_nm_grains_W_per_m_K": 2.6, "conductivity_by_axis_within_one_100_nm_grain_W_per_m_K": {"a": 3.4, "b": 1.4, "c": 3.1}, "frequency_below_which_heat_is_carried_in_100_nm_grains_cm-1": {"50%": 98, "90%": 408}, "percent_of_heat_by_the_lowest_three_branches_in_100_nm_grains": 57, "lattice_thermal_diffusivity_mm2_per_s": 0.96, "isochoric_heat_capacity_MJ_per_m3_K": 3.12, "heat_carriers": {"median_free_path_nm": 7.6, "median_speed_km_per_s": 3.5, "median_lifetime_ps": 2.0, "percent_of_heat_capacity_that_carries_half_the_heat": 0.81}, "heat_carriers_along_the_best_direction": {"median_speed_km_per_s": 3.2, "median_lifetime_ps": 2.2, "percent_of_heat_capacity_that_carries_half_the_heat": 0.36}, "heat_carriers_along_the_worst_direction": {"median_speed_km_per_s": 1.8, "median_lifetime_ps": 1.3, "percent_of_heat_capacity_that_carries_half_the_heat": 0.72}, "frequency_below_which_heat_is_carried_cm-1": {"50%": 79, "90%": 385}, "percent_of_heat_by_frequency_cm-1": {"0 to 100": 59, "100 to 200": 15, "200 to 300": 9, "300 to 400": 9, "400 to 500": 3, "500 to 600": 3, "over 600": 2}, "percent_of_heat_by_branch": {"1": 15, "2": 31, "3": 18, "4": 3, "5": 2, "6": 1, "7 to 42": 30}, "modes_that_carry_the_most_heat": [{"branch": 2, "at": "q = (0, 0, 1/7)", "equivalent_wavevectors": 2, "frequency_cm-1": 40, "speed_km_per_s": 6.8, "lifetime_ps": 13, "percent_of_heat": 3.5}, {"branch": 2, "at": "q = (0, 1/7, 1/7)", "equivalent_wavevectors": 4, "frequency_cm-1": 47, "speed_km_per_s": 6.7, "lifetime_ps": 7.7, "percent_of_heat": 3.4}, {"branch": 3, "at": "q = (0, 0, 1/7)", "equivalent_wavevectors": 2, "frequency_cm-1": 53, "speed_km_per_s": 6.8, "lifetime_ps": 12, "percent_of_heat": 3.1}, {"branch": 3, "at": "q = (1/7, 0, 0)", "equivalent_wavevectors": 2, "frequency_cm-1": 53, "speed_km_per_s": 6.8, "lifetime_ps": 11, "percent_of_heat": 3.0}, {"branch": 2, "at": "q = (1/7, 0, −1/7)", "equivalent_wavevectors": 2, "frequency_cm-1": 25, "speed_km_per_s": 3.3, "lifetime_ps": 42, "percent_of_heat": 2.6}, {"branch": 2, "at": "q = (1/7, 0, 0)", "equivalent_wavevectors": 2, "frequency_cm-1": 42, "speed_km_per_s": 6.8, "lifetime_ps": 8.9, "percent_of_heat": 2.5}, {"branch": 2, "at": "q = (1/7, 1/7, 0)", "equivalent_wavevectors": 4, "frequency_cm-1": 45, "speed_km_per_s": 5.8, "lifetime_ps": 5.4, "percent_of_heat": 1.8}, {"branch": 3, "at": "q = (1/7, 1/7, 0)", "equivalent_wavevectors": 4, "frequency_cm-1": 64, "speed_km_per_s": 6.1, "lifetime_ps": 4.3, "percent_of_heat": 1.6}], "heat_capacity_weighted_anharmonic_linewidth_percent_of_frequency": 5.2, "that_linewidth_without_four_phonon_scattering_percent": 3.0, "cubic_forces_at_classical_thermal_displacements_percent_of_harmonic": 19, "four_phonon_percent_of_heat_carrying_phonons_scattering": 32, "tunnelling_percent_of_conductivity": 21}, "structure": {"cell": {"a": 7.241, "b": 7.049, "c": 7.232, "beta": 119.74}, "sites": [["Cr", "4c", 0.25, 0.25, 0], ["S", "4e", 0, 0.1339, 0.25], ["O", "8f", 0.0982, 0.2609, 0.1619], ["O", "8f", 0.1642, 0.0163, 0.4221], ["F", "4e", 0, 0.6636, 0.25]], "relaxed_in": "r²SCAN+U (U = 1 eV on Cr)", "starting_structure": "a calculated one, made by putting other elements into a structure from the Materials Project or the Crystallography Open Database and relaxing it with the learned potential PET-OMat"}, "ground_state": {"method": "r²SCAN+U", "program": "dft", "energy_above_hull_meV_per_atom": 0, "magnetic_order": "antiferromagnetic"}, "notes_on_the_results": {"notes": ["The direction of the lowest principal value lies along b.", "The conductivity would be 51% higher without four-phonon scattering, and 1% lower in the relaxation-time approximation.", "Our own correction for the longest sound waves, which phono3py's mesh samples poorly, gives 11% of the conductivity.", "The grains' walls are taken to scatter every phonon. The conductivity in grains includes 0.63 W/(m K) of tunnelling, which was calculated again with the walls' scattering added to the modes' widths. The values by axis within one grain include tunnelling.", "Tunnelling isn't calculated again for the mean values without four-phonon scattering and with one isotope of each element, but is held at 0.63 W/(m K).", "By the fitted force constants, the lowest optical mode at Γ is 99 cm⁻¹, with 76% of its kinetic energy on O (49% on O2 and 27% on O1), 13% on F and 11% on S; and the lowest mode of the waves that double the cell, at q = (1/2, 1/2, 1/2), is 72 cm⁻¹, with 78% of its kinetic energy on O (40% on O2 and 38% on O1) and 21% on F. A mode can be low because its atoms are heavy, so these shares needn't show which atom is held most loosely.", "At 600 K its phonons are strongly damped. Heat then also shifts their frequencies, which is left out, and can change the value by a third or more.", "A separate calculation of its harmonic spectrum, by frozen waves, found no imaginary mode at its own wavevectors.", "The remaining notes are on the crystal's structure and ground state.", "In rougher runs, whose k-points may differ, another magnetic order lies only 2.3 meV per Cr above the one that is given, and has a gap in r²SCAN+U that is about 0.4 eV narrower."]}, "run_times": {"this_property": ["Drawing of randomly displaced supercells: 2 s on 4 vCPUs (AMD EPYC).", "r²SCAN+U single point, 104 runs (spin-polarised): from 8 s (42 atoms, 2×2×2 k-mesh) to 32 s (70 atoms, 12 k-points) on 16 vCPUs (AMD EPYC), summing to 26 min.", "PBEsol+U single point (14 atoms, 72 k-points, spin-polarised): 17 s on 4 vCPUs (AMD EPYC).", "PBEsol+U single point (14 atoms, 243 k-points, spin-polarised): 15 s on 16 vCPUs (AMD EPYC).", "PBEsol+U relaxation (14 atoms, 72 k-points, spin-polarised, 6 steps): 13 s on 16 vCPUs (AMD EPYC).", "PBEsol+U single point with band energies, 2 runs (14 atoms, 243 k-points, spin-polarised): 10 s (bands at 59 k-points) and 20 s (bands at 187 k-points) on 16 vCPUs (AMD EPYC).", "PBEsol+U DFPT permittivity and Born charges with their ground state (14 atoms, 96 k-points, further k-points of its own for the field's response, spin-polarised): 82 s on 16 vCPUs (AMD EPYC).", "phono3py and FourPhonon, phonon Boltzmann transport with three-phonon scattering and randomly sampled four-phonon processes, after a fit of force constants to given forces (14 atoms, 686 three-phonon q-points): 7.5 min on 16 vCPUs (AMD EPYC).", "Together these used 9.7 vCPU-hours."]}}